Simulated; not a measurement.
{"material": "Sc on InGaAs₂(110)", "family": "semiconductors under one contact", "design": {"semiconductor": "InGaAs2", "face": "(110)", "contact": "Sc"}, "name": "Sc on InGaAs₂(110)", "semiconductor": "InGaAs2", "semiconductor_face": "(110)", "contact": "Sc", "contact_structure": "hcp", "contact_space_group": "P6_3/mmc", "spin": "none, so any magnetic order is left out", "terminating_element": null, "segregated_element": null, "method": "Periodic cells of alternating semiconductor and contact, each with two interfaces and its own orientation of the contact, which takes the strain. The learned potential PET-MAD chose each cell's endings and arrangement. Our DFT code then relaxed all but the semiconductor's middle in r²SCAN (PAW, 480 eV). A barrier joins r²SCAN's Fermi level to the bulk's HSE06 band edges through the electrostatic potential in that middle, with spin–orbit coupling in the valence edge. It and the interface energy are means of the cell's two interfaces. The interface energy is against the bulk semiconductor and the strained contact, whose strain energy is the learned potential's, at the chemical potentials given, which are in the middle of any range that is left free, and against the pure element for any added atoms. That with no reservoir has each cell at the potentials that favour it least, of those that the two crystals allow with the difference between the two mixed elements held as given. A relaxation has settled once its forces are under 0.12 eV/Å and the next step promises under 0.03 eV, or once they are under 0.35 eV/Å and two steps have gained under 0.03 eV.", "check_against_measurements": {"summary": "The calculated electron barriers were compared with 84 published values, for cleanly laid metals and a few silicides on 16 semiconductors, and their difference between two semiconductors under one contact was 0.42 eV off (root mean square), or 0.38 eV without two partly finished cases. Diamond, SiC, GaN and ZnO were then set aside, as their barriers had been 0.6 to 1.2 eV off in separate checks of changing the contact, and on the other eleven it was 0.30 eV off, against 0.58 eV for predicting none, with barriers that were 0.16 eV too low on average, and nearly 0.4 eV on ZnS, ZnTe and CdTe. The difference between two contacts on one III–V crystal was worse than predicting none, and so was that between two nitrides or other such compounds on Si or Ge. On Ge, counting a later comparison, six of the seven contacts that were calculated under 0.35 eV measure 0.49 to 0.60. The ordered alloys, InAs, GaSb, AlSb, AlP, BP, BAs, BeTe, CdSe, the polar faces of CdS, compound contacts on any of these but Si and Ge, hole barriers, interface energies and the effect of changing the face are unchecked.", "properties": {"electron barrier": {"bar": "missed, with an error in a change of 0.42 eV, against a bar of 0.40 and 1.50 for predicting no change, once two partly finished cases are counted", "least_change_taken_as_resolved": "0.45 eV"}}, "failed": {"a barrier's change between two contacts on one III–V crystal": "an error in a change of 0.22 eV, against a bar of 0.40 and 0.17 for predicting no change", "a barrier's change between two nitrides or other such compounds on Si or Ge": "an error in a change of 0.36 eV, against a bar of 0.40 and 0.26 for predicting no change"}}, "notes": ["arsenic's chemical potential is against its layers as r²SCAN relaxed them, which lie much further apart than in grey arsenic", "every interface is clean and at 0 K; the search lets the outer 3 to 4 Å of each crystal mix, which for a reactive metal can take up most or all of the contact, as that may be only 11 Å thick", "the search is short and can miss the lowest arrangement, and the barriers have no image lowering or band bending", "the k-mesh is shifted to leave out the zone's centre, so states at a band's very edge aren't sampled; a negative barrier means that the Fermi level lies in the band, and its size is rough", "VASP supplied the band edges' small steps from the k-mesh to the true extrema, and the spin–orbit shift", "the two mixed elements' chemical potentials differ as the energies of formation of InAs and GaAs do, or as nearly as the contact allows", "InGaAs₂ is an ordered crystal, which stands for the alloy with equal parts"], "caution": "Some of these results are doubtful; see the notes after them.", "electron_barrier_eV": -0.27, "hole_barrier_eV": 0.79, "hse06_band_gap_eV": 0.52, "interface_energy_J_per_m2": null, "interface_energy_with_no_reservoir_J_per_m2": null, "values_are": "means over the cells", "cells_without_a_result": 0, "barrier_standard_error_eV": 0.14, "barrier_standard_error_is": "from the difference between a cell's two interfaces", "chemical_potentials_against_the_elements_eV": {"In": -0.36, "Ga": -0.49, "As": -0.36, "Sc": 0.0}, "cells": [{"contact_face": "(10-11)", "contact_strains_percent": [-0.2, -0.2], "area_angstrom2": 98.4, "formula": "As54Ga25In24Sc54", "electron_barrier_eV": -0.29, "hole_barrier_eV": 0.81, "interface_energy_J_per_m2": null, "rough_electron_barriers_at_the_semiconductors_upper_and_lower_faces_from_the_field_in_its_middle_eV": [0.03, -0.6], "depth_of_the_deepest_atom_whose_bonding_differs_from_the_bulks_angstrom": 4.2, "k_mesh": [4, 4, 1], "largest_force_eV_per_angstrom": 0.059, "relaxation_settled": true, "thickest_mixed_layer_angstrom": 6.9, "contact_atoms": 54, "contact_atoms_over_3.6_angstrom_from_the_semiconductors": 5, "structure_from_the_learned_potential": {"lattice_angstrom": [[8.308, 5.92, 0.0], [-8.308, 5.92, 0.0], [-1.533, 0.005, 38.187]], "species": ["Sc", "Sc", "Sc", "Sc", "Sc", "Sc", "Sc", "Sc", "Sc", "As", "As", "Sc", "As", "As", "As", "As", "As", "Sc", "Sc", "Sc", "Sc", "Sc", "As", "Sc", "Sc", "Sc", "In", "Ga", "In", "As", "In", "In", "Sc", "Sc", "As", "Ga", "Ga", "Ga", "As", "Ga", "As", "As", "As", "In", "As", "In", "As", "In", "As", "In", "Ga", "As", "Ga", "As", "Ga", "As", "Ga", "As", "As", "In", "As", "In", "As", "In", "As", "In", "Ga", "As", "Ga", "As", "Ga", "As", "Ga", "As", "As", "In", "As", "In", "As", "In", "As", "In", "Ga", "As", "Ga", "As", "Ga", "As", "Ga", "As", "As", "As", "As", "As", "In", "In", "In", "In", "Ga", "As", "Ga", "Ga", "Ga", "As", "As", "As", "As", "As", "In", "Sc", "Ga", "Sc", "Sc", "Sc", "In", "In", "Ga", "As", "Ga", "In", "Sc", "Sc", "Ga", "As", "As", "Sc", "Sc", "Sc", "Sc", "Sc", "Sc", "As", "As", "Sc", "As", "Sc", "As", "Sc", "Sc", "Sc", "Sc", "Sc", "Sc", "Sc", "Sc", "Sc", "Sc", "Sc", "Sc", "Sc", "Sc", "Sc", "Sc", "Sc", "Sc", "Sc", "Sc"], "cartesian_positions_angstrom": [[7.25, 5.83, -15.822], [-2.358, 4.403, -13.754], [-2.615, 9.368, -14.527], [3.488, 5.692, -14.791], [0.435, 5.414, -14.8], [2.388, 2.728, -14.599], [-6.455, 5.612, -14.194], [3.229, 8.826, -14.766], [0.305, 8.662, -14.803], [5.591, 7.691, -14.612], [-1.759, 6.92, -14.115], [-0.46, 1.835, -13.263], [-0.583, 10.756, -13.252], [4.037, 4.068, -12.683], [-4.658, 4.503, -12.502], [1.922, 7.107, -12.846], [1.763, 1.508, -12.077], [-3.981, 7.189, -12.394], [1.495, 4.23, -11.986], [4.72, 7.989, -11.951], [1.267, 9.546, -11.578], [-0.523, 6.659, -11.626], [-1.252, 3.655, -11.362], [-2.179, 10.393, -11.099], [2.441, 6.703, -10.033], [0.265, 1.76, -9.771], [5.325, 6.817, -9.339], [0.658, 4.688, -9.466], [-2.703, 7.566, -9.854], [-0.069, 10.925, -9.463], [3.25, 3.419, -9.31], [3.419, 9.486, -9.442], [-2.002, 4.45, -8.881], [-0.002, 8.411, -8.784], [-1.452, 2.022, -7.58], [3.722, 5.46, -7.469], [-4.291, 5.672, -7.418], [0.119, 5.751, -7.254], [-6.072, 7.386, -7.459], [8.493, 6.032, -7.179], [2.026, 7.356, -7.326], [-2.045, 7.11, -7.299], [-4.154, 4.557, -5.193], [2.077, 8.88, -5.193], [0.0, 10.478, -5.193], [-2.077, 8.88, -5.193], [0.0, 4.557, -5.193], [-2.077, 2.96, -5.193], [4.154, 4.557, -5.193], [2.077, 2.96, -5.193], [-4.154, 5.92, -3.116], [2.077, 7.283, -3.116], [-8.308, 5.92, -3.116], [-2.077, 7.283, -3.116], [0.0, 5.92, -3.116], [6.231, 7.283, -3.116], [4.154, 5.92, -3.116], [-6.231, 7.283, -3.116], [-4.154, 4.557, -1.038], [2.077, 8.88, -1.038], [0.0, 10.478, -1.038], [-2.077, 8.88, -1.038], [0.0, 4.557, -1.038], [-2.077, 2.96, -1.038], [4.154, 4.557, -1.038], [2.077, 2.96, -1.038], [-4.154, 5.92, 1.038], [2.077, 7.283, 1.038], [-8.308, 5.92, 1.038], [-2.077, 7.283, 1.038], [0.0, 5.92, 1.038], [6.231, 7.283, 1.038], [4.154, 5.92, 1.038], [-6.231, 7.283, 1.038], [-4.154, 4.557, 3.116], [2.077, 8.88, 3.116], [0.0, 10.478, 3.116], [-2.077, 8.88, 3.116], [0.0, 4.557, 3.116], [-2.077, 2.96, 3.116], [4.154, 4.557, 3.116], [2.077, 2.96, 3.116], [-4.154, 5.92, 5.193], [2.077, 7.283, 5.193], [-8.308, 5.92, 5.193], [-2.077, 7.283, 5.193], [0.0, 5.92, 5.193], [6.231, 7.283, 5.193], [4.154, 5.92, 5.193], [-6.231, 7.283, 5.193], [-0.019, 4.478, 7.173], [4.159, 4.513, 7.279], [-0.013, 10.6, 7.268], [-4.158, 4.509, 7.225], [2.017, 8.946, 7.208], [-2.003, 8.929, 7.224], [-2.11, 2.843, 7.385], [2.075, 2.852, 7.394], [0.092, 6.037, 9.028], [2.277, 7.247, 9.302], [4.374, 5.883, 9.336], [-4.592, 5.285, 9.514], [-0.211, 11.66, 9.546], [-1.51, 7.793, 9.524], [6.213, 7.47, 9.716], [-6.348, 7.162, 9.612], [-0.123, 4.423, 10.89], [3.995, 4.433, 11.4], [2.297, 9.337, 11.148], [-3.876, 7.824, 10.592], [-0.479, 9.619, 11.034], [-2.733, 3.962, 11.236], [1.842, 6.081, 11.66], [1.016, 2.275, 12.017], [6.861, 6.504, 13.383], [-5.903, 5.578, 13.368], [-0.717, 5.694, 12.952], [-3.115, 6.391, 12.629], [-2.266, 9.834, 12.877], [3.915, 8.572, 13.5], [3.875, 5.56, 14.065], [0.128, 8.441, 13.734], [-1.303, 3.213, 13.884], [1.963, 3.631, 14.144], [0.418, 10.5, 15.465], [-4.03, 8.044, 14.513], [-2.867, 5.114, 14.962], [0.466, 5.526, 15.475], [-7.685, 7.582, 15.562], [5.384, 7.736, 15.97], [2.825, 9.952, 16.123], [-1.559, 7.326, 16.005], [2.671, 6.903, 16.42], [-2.113, 10.266, 15.81], [-5.265, 6.903, 16.777], [3.041, 3.948, 16.594], [0.334, 3.693, 17.505], [-6.41, 7.961, 19.044], [-1.48, 2.177, 18.824], [-3.14, 8.236, 18.119], [0.339, 8.32, 17.742], [3.654, 8.332, 18.543], [1.816, 5.606, 18.736], [-1.454, 5.543, 18.406], [5.103, 5.568, 18.609], [0.316, 11.374, 18.082], [-4.531, 5.454, 19.014], [-4.753, 9.729, 20.797], [0.213, 4.052, 20.823], [-1.377, 9.717, 20.334], [1.733, 9.861, 20.541], [-3.045, 3.528, 21.377], [3.311, 6.987, 21.069], [0.22, 7.117, 20.857], [8.292, 6.671, 21.086], [-5.45, 6.548, 22.188], [-2.788, 6.992, 21.128]]}, "structure_relaxed_in_r2scan": {"lattice_angstrom": [[8.308, 5.92, 0.0], [-8.308, 5.92, 0.0], [-1.614, 0.063, 38.192]], "species": ["Sc", "Sc", "Sc", "Sc", "Sc", "Sc", "Sc", "Sc", "Sc", "As", "As", "Sc", "As", "As", "As", "As", "As", "Sc", "Sc", "Sc", "Sc", "Sc", "As", "Sc", "Sc", "Sc", "In", "Ga", "In", "As", "In", "In", "Sc", "Sc", "As", "Ga", "Ga", "Ga", "As", "Ga", "As", "As", "As", "In", "As", "In", "As", "In", "As", "In", "Ga", "As", "Ga", "As", "Ga", "As", "Ga", "As", "As", "In", "As", "In", "As", "In", "As", "In", "Ga", "As", "Ga", "As", "Ga", "As", "Ga", "As", "As", "In", "As", "In", "As", "In", "As", "In", "Ga", "As", "Ga", "As", "Ga", "As", "Ga", "As", "As", "As", "As", "As", "In", "In", "In", "In", "Ga", "As", "Ga", "Ga", "Ga", "As", "As", "As", "As", "As", "In", "Sc", "Ga", "Sc", "Sc", "Sc", "In", "In", "Ga", "As", "Ga", "In", "Sc", "Sc", "Ga", "As", "As", "Sc", "Sc", "Sc", "Sc", "Sc", "Sc", "As", "As", "Sc", "As", "Sc", "As", "Sc", "Sc", "Sc", "Sc", "Sc", "Sc", "Sc", "Sc", "Sc", "Sc", "Sc", "Sc", "Sc", "Sc", "Sc", "Sc", "Sc", "Sc", "Sc", "Sc"], "cartesian_positions_angstrom": [[7.216, 5.843, -15.867], [-2.215, 4.388, -13.702], [-2.644, 9.354, -14.535], [3.503, 5.691, -14.72], [0.484, 5.497, -14.809], [2.268, 2.721, -14.603], [-6.494, 5.613, -14.262], [3.254, 8.822, -14.786], [0.309, 8.669, -14.854], [5.606, 7.718, -14.625], [-1.753, 6.941, -14.045], [-0.554, 1.693, -13.128], [-0.614, 10.71, -13.264], [4.012, 4.021, -12.662], [-4.603, 4.58, -12.681], [1.908, 7.176, -12.836], [1.732, 1.475, -12.069], [-3.995, 7.2, -12.321], [1.457, 4.217, -12.022], [4.685, 8.144, -11.881], [1.333, 9.65, -11.563], [-0.521, 6.68, -11.568], [-1.241, 3.669, -11.281], [-2.175, 10.471, -11.105], [2.393, 6.856, -10.088], [0.256, 1.803, -9.744], [5.306, 6.864, -9.307], [0.639, 4.798, -9.52], [-2.695, 7.718, -9.814], [-0.099, 10.969, -9.452], [3.124, 3.366, -9.256], [3.37, 9.562, -9.364], [-2.023, 4.494, -8.832], [0.009, 8.468, -8.737], [-1.436, 2.073, -7.568], [3.802, 5.408, -7.542], [-4.304, 5.663, -7.435], [0.093, 5.784, -7.257], [-6.085, 7.368, -7.412], [8.466, 6.052, -7.182], [2.046, 7.32, -7.332], [-2.07, 7.111, -7.293], [-4.154, 4.557, -5.193], [2.077, 8.88, -5.193], [0.0, 10.478, -5.193], [-2.077, 8.88, -5.193], [0.0, 4.557, -5.193], [-2.077, 2.96, -5.193], [4.154, 4.557, -5.193], [2.077, 2.96, -5.193], [-4.154, 5.92, -3.116], [2.077, 7.283, -3.116], [-8.308, 5.92, -3.116], [-2.077, 7.283, -3.116], [0.0, 5.92, -3.116], [6.231, 7.283, -3.116], [4.154, 5.92, -3.116], [-6.231, 7.283, -3.116], [-4.154, 4.557, -1.038], [2.077, 8.88, -1.038], [0.0, 10.478, -1.038], [-2.077, 8.88, -1.038], [0.0, 4.557, -1.038], [-2.077, 2.96, -1.038], [4.154, 4.557, -1.038], [2.077, 2.96, -1.038], [-4.154, 5.92, 1.038], [2.077, 7.283, 1.038], [-8.308, 5.92, 1.038], [-2.077, 7.283, 1.038], [0.0, 5.92, 1.038], [6.231, 7.283, 1.038], [4.154, 5.92, 1.038], [-6.231, 7.283, 1.038], [-4.154, 4.557, 3.116], [2.077, 8.88, 3.116], [0.0, 10.478, 3.116], [-2.077, 8.88, 3.116], [0.0, 4.557, 3.116], [-2.077, 2.96, 3.116], [4.154, 4.557, 3.116], [2.077, 2.96, 3.116], [-4.154, 5.92, 5.193], [2.077, 7.283, 5.193], [-8.308, 5.92, 5.193], [-2.077, 7.283, 5.193], [0.0, 5.92, 5.193], [6.231, 7.283, 5.193], [4.154, 5.92, 5.193], [-6.231, 7.283, 5.193], [-0.0, 4.478, 7.169], [4.157, 4.524, 7.27], [0.008, 10.607, 7.262], [-4.131, 4.556, 7.235], [2.06, 8.988, 7.171], [-1.998, 8.953, 7.21], [-2.113, 2.868, 7.381], [2.089, 2.845, 7.409], [0.108, 6.057, 9.012], [2.258, 7.301, 9.242], [4.34, 5.913, 9.324], [-4.576, 5.272, 9.585], [-0.199, 11.661, 9.577], [-1.544, 7.768, 9.485], [6.202, 7.472, 9.685], [-6.322, 7.155, 9.601], [-0.05, 4.429, 10.858], [3.929, 4.473, 11.389], [2.248, 9.365, 11.154], [-3.852, 7.817, 10.676], [-0.509, 9.564, 11.015], [-2.657, 3.908, 11.272], [1.844, 6.199, 11.62], [1.131, 2.319, 11.994], [7.091, 6.362, 13.353], [-5.854, 5.605, 13.38], [-0.61, 5.593, 12.976], [-2.978, 6.386, 12.623], [-2.365, 9.856, 12.863], [3.771, 8.565, 13.508], [3.84, 5.604, 14.068], [-0.122, 8.357, 13.708], [-1.267, 3.105, 13.841], [1.97, 3.592, 14.188], [0.422, 10.406, 15.483], [-4.049, 7.952, 14.542], [-2.774, 5.037, 14.882], [0.52, 5.494, 15.529], [-7.644, 7.502, 15.564], [5.413, 7.751, 15.928], [2.874, 10.11, 16.124], [-1.542, 7.278, 16.001], [2.804, 6.802, 16.497], [-2.129, 10.22, 15.801], [-5.293, 6.921, 16.875], [3.028, 3.864, 16.628], [0.313, 3.662, 17.529], [-6.43, 7.947, 19.115], [-1.493, 2.138, 18.859], [-3.14, 8.205, 18.128], [0.366, 8.335, 17.702], [3.682, 8.372, 18.568], [1.758, 5.639, 18.724], [-1.45, 5.556, 18.401], [5.013, 5.622, 18.537], [0.28, 11.373, 18.073], [-4.483, 5.445, 19.108], [-4.786, 9.786, 20.752], [0.201, 4.13, 20.806], [-1.434, 9.771, 20.317], [1.701, 9.901, 20.525], [-2.983, 3.453, 21.463], [3.173, 7.014, 21.075], [0.155, 7.197, 20.821], [8.237, 6.718, 21.125], [-5.534, 6.62, 22.305], [-2.844, 7.037, 21.156]]}}, {"contact_face": "(0001)", "contact_strains_percent": [2.7, -6.4], "area_angstrom2": 73.8, "formula": "As40Ga19In17Sc49", "electron_barrier_eV": -0.22, "hole_barrier_eV": 0.74, "interface_energy_J_per_m2": null, "rough_electron_barriers_at_the_semiconductors_upper_and_lower_faces_from_the_field_in_its_middle_eV": [-0.36, -0.08], "depth_of_the_deepest_atom_whose_bonding_differs_from_the_bulks_angstrom": 4.3, "k_mesh": [4, 2, 1], "largest_force_eV_per_angstrom": 0.06, "relaxation_settled": true, "thickest_mixed_layer_angstrom": 5.5, "contact_atoms": 49, "contact_atoms_over_3.6_angstrom_from_the_semiconductors": 16, "structure_from_the_learned_potential": {"lattice_angstrom": [[0.0, 5.92, 0.0], [-12.462, 0.0, 0.0], [-0.698, 1.749, 40.531]], "species": ["Sc", "Sc", "Sc", "Sc", "Sc", "Sc", "Sc", "Sc", "As", "As", "As", "As", "Sc", "Sc", "Sc", "Sc", "Sc", "Ga", "As", "As", "In", "Ga", "Ga", "Sc", "Sc", "Sc", "Ga", "As", "As", "As", "In", "In", "In", "Ga", "Ga", "Ga", "As", "As", "As", "As", "In", "As", "In", "As", "In", "Ga", "As", "Ga", "As", "Ga", "As", "As", "In", "As", "In", "As", "In", "Ga", "As", "Ga", "As", "Ga", "As", "As", "In", "As", "In", "As", "In", "Ga", "As", "Ga", "As", "Ga", "As", "As", "As", "As", "In", "In", "In", "Sc", "Sc", "Ga", "Ga", "Sc", "Ga", "As", "As", "Sc", "As", "Sc", "Sc", "Sc", "Sc", "Sc", "In", "As", "As", "As", "As", "Sc", "Sc", "Sc", "Sc", "Sc", "Sc", "Sc", "Sc", "Sc", "Sc", "Sc", "Sc", "Sc", "Sc", "Sc", "Sc", "Sc", "Sc", "Sc", "Sc", "Sc", "Sc", "Sc", "Sc"], "cartesian_positions_angstrom": [[-5.34, 4.997, -17.536], [-1.21, 1.906, -17.535], [-10.51, 2.321, -17.487], [-11.557, 5.26, -17.542], [-2.19, 4.866, -17.382], [-7.36, 2.364, -17.45], [-8.487, 5.281, -17.243], [-4.298, 2.052, -17.22], [-0.135, 3.574, -15.719], [-6.39, 0.648, -15.644], [-2.743, 0.678, -15.51], [-10.205, 0.554, -15.465], [-6.238, 3.761, -14.727], [-10.055, 3.769, -14.684], [-2.607, 3.225, -14.581], [-0.3, 0.426, -14.392], [-8.186, 0.821, -13.697], [-0.134, 3.785, -13.091], [-8.14, 3.952, -12.876], [-4.377, 4.023, -12.857], [-10.958, 1.72, -12.193], [-5.995, 2.036, -12.189], [-1.536, 1.747, -12.14], [-2.186, 4.932, -11.401], [-10.423, 4.788, -11.441], [-6.22, 5.192, -11.25], [-8.533, 1.074, -10.818], [0.002, 4.587, -9.498], [-4.108, 4.627, -9.428], [-8.362, 4.761, -9.385], [-2.015, 2.614, -9.549], [-6.279, 2.718, -9.512], [-10.321, 2.71, -9.357], [-0.022, 5.822, -7.324], [-4.126, 5.853, -7.292], [-8.306, 5.936, -7.22], [-2.065, 1.326, -7.294], [-6.207, 1.352, -7.289], [-10.418, 1.308, -7.203], [-8.308, 4.557, -5.193], [-10.385, 2.96, -5.193], [-4.154, 4.557, -5.193], [-6.231, 2.96, -5.193], [-12.462, 4.557, -5.193], [-2.077, 2.96, -5.193], [-8.308, 0.0, -3.116], [-10.385, 1.363, -3.116], [-4.154, 0.0, -3.116], [-6.231, 1.363, -3.116], [-12.462, 0.0, -3.116], [-2.077, 1.363, -3.116], [-8.308, 4.557, -1.038], [-10.385, 2.96, -1.038], [-4.154, 4.557, -1.038], [-6.231, 2.96, -1.038], [-12.462, 4.557, -1.038], [-2.077, 2.96, -1.038], [-8.308, 0.0, 1.038], [-10.385, 1.363, 1.038], [-4.154, 0.0, 1.038], [-6.231, 1.363, 1.038], [-12.462, 0.0, 1.038], [-2.077, 1.363, 1.038], [-8.308, 4.557, 3.116], [-10.385, 2.96, 3.116], [-4.154, 4.557, 3.116], [-6.231, 2.96, 3.116], [-12.462, 4.557, 3.116], [-2.077, 2.96, 3.116], [-8.308, 0.0, 5.193], [-10.385, 1.363, 5.193], [-4.154, 0.0, 5.193], [-6.231, 1.363, 5.193], [-12.462, 0.0, 5.193], [-2.077, 1.363, 5.193], [-4.227, 4.531, 7.116], [-12.19, 4.715, 7.366], [-8.436, 4.586, 7.35], [-6.454, 2.924, 7.307], [-2.149, 2.912, 7.395], [-10.333, 2.598, 7.588], [-1.978, 5.964, 7.895], [-5.06, 0.549, 8.793], [-11.839, 0.718, 9.078], [-7.504, 5.174, 9.68], [-0.282, 3.323, 9.778], [-2.915, 1.89, 9.999], [-7.217, 1.749, 10.052], [-2.907, 5.077, 10.242], [-5.195, 3.53, 10.13], [-10.336, 3.744, 10.923], [-9.775, 0.776, 11.096], [-0.922, 0.493, 11.537], [-5.232, 0.58, 12.032], [-7.954, 3.678, 12.049], [-2.684, 3.402, 12.368], [0.299, 3.446, 12.84], [-5.332, 3.631, 12.967], [-7.856, 0.451, 12.991], [-11.487, 0.621, 13.327], [-2.835, 0.841, 13.373], [-9.582, 5.151, 14.775], [-6.477, 5.082, 14.995], [-4.565, 2.043, 15.102], [-3.406, 4.926, 15.172], [-1.407, 2.198, 15.159], [-0.272, 5.143, 15.214], [-7.697, 2.132, 15.057], [-10.798, 2.22, 15.349], [-3.14, 0.983, 17.786], [-1.714, 3.96, 17.801], [-6.259, 1.004, 17.708], [-4.849, 3.942, 17.756], [-9.346, 0.98, 17.72], [-7.969, 3.949, 17.664], [-0.042, 1.069, 17.848], [-11.03, 4.063, 17.768], [-3.322, 5.014, 20.449], [-1.594, 2.012, 20.419], [-6.385, 5.005, 20.407], [-4.684, 2.079, 20.451], [-9.501, 5.136, 20.456], [-7.81, 2.086, 20.427], [-0.179, 5.008, 20.416], [-10.89, 2.156, 20.381]]}, "structure_relaxed_in_r2scan": {"lattice_angstrom": [[0.0, 5.92, 0.0], [-12.462, 0.0, 0.0], [-0.576, 1.653, 40.418]], "species": ["Sc", "Sc", "Sc", "Sc", "Sc", "Sc", "Sc", "Sc", "As", "As", "As", "As", "Sc", "Sc", "Sc", "Sc", "Sc", "Ga", "As", "As", "In", "Ga", "Ga", "Sc", "Sc", "Sc", "Ga", "As", "As", "As", "In", "In", "In", "Ga", "Ga", "Ga", "As", "As", "As", "As", "In", "As", "In", "As", "In", "Ga", "As", "Ga", "As", "Ga", "As", "As", "In", "As", "In", "As", "In", "Ga", "As", "Ga", "As", "Ga", "As", "As", "In", "As", "In", "As", "In", "Ga", "As", "Ga", "As", "Ga", "As", "As", "As", "As", "In", "In", "In", "Sc", "Sc", "Ga", "Ga", "Sc", "Ga", "As", "As", "Sc", "As", "Sc", "Sc", "Sc", "Sc", "Sc", "In", "As", "As", "As", "As", "Sc", "Sc", "Sc", "Sc", "Sc", "Sc", "Sc", "Sc", "Sc", "Sc", "Sc", "Sc", "Sc", "Sc", "Sc", "Sc", "Sc", "Sc", "Sc", "Sc", "Sc", "Sc", "Sc", "Sc"], "cartesian_positions_angstrom": [[-5.257, 4.825, -17.59], [-1.346, 1.917, -17.526], [-10.662, 2.275, -17.393], [-11.463, 5.198, -17.653], [-2.094, 4.891, -17.257], [-7.504, 2.33, -17.416], [-8.393, 5.197, -17.043], [-4.431, 1.916, -17.08], [-0.145, 3.594, -15.708], [-6.398, 0.591, -15.64], [-2.769, 0.662, -15.382], [-10.21, 0.479, -15.461], [-6.324, 3.724, -14.717], [-10.055, 3.739, -14.65], [-2.592, 3.192, -14.498], [-0.271, 0.405, -14.433], [-8.236, 0.888, -13.696], [-0.154, 3.842, -13.062], [-8.174, 4.094, -12.83], [-4.408, 4.093, -12.865], [-10.853, 1.857, -12.21], [-5.902, 2.035, -12.209], [-1.369, 1.711, -12.11], [-2.197, 4.998, -11.402], [-10.533, 4.957, -11.413], [-6.166, 5.261, -11.237], [-8.453, 1.08, -10.778], [-0.018, 4.551, -9.446], [-4.113, 4.591, -9.427], [-8.354, 4.784, -9.402], [-2.025, 2.608, -9.561], [-6.326, 2.68, -9.535], [-10.323, 2.723, -9.397], [-0.023, 5.842, -7.326], [-4.13, 5.846, -7.307], [-8.302, 5.94, -7.239], [-2.076, 1.33, -7.285], [-6.198, 1.355, -7.269], [-10.416, 1.325, -7.214], [-8.308, 4.557, -5.193], [-10.385, 2.96, -5.193], [-4.154, 4.557, -5.193], [-6.231, 2.96, -5.193], [-12.462, 4.557, -5.193], [-2.077, 2.96, -5.193], [-8.308, 0.0, -3.116], [-10.385, 1.363, -3.116], [-4.154, 0.0, -3.116], [-6.231, 1.363, -3.116], [-12.462, 0.0, -3.116], [-2.077, 1.363, -3.116], [-8.308, 4.557, -1.038], [-10.385, 2.96, -1.038], [-4.154, 4.557, -1.038], [-6.231, 2.96, -1.038], [-12.462, 4.557, -1.038], [-2.077, 2.96, -1.038], [-8.308, 0.0, 1.038], [-10.385, 1.363, 1.038], [-4.154, 0.0, 1.038], [-6.231, 1.363, 1.038], [-12.462, 0.0, 1.038], [-2.077, 1.363, 1.038], [-8.308, 4.557, 3.116], [-10.385, 2.96, 3.116], [-4.154, 4.557, 3.116], [-6.231, 2.96, 3.116], [-12.462, 4.557, 3.116], [-2.077, 2.96, 3.116], [-8.308, 0.0, 5.193], [-10.385, 1.363, 5.193], [-4.154, 0.0, 5.193], [-6.231, 1.363, 5.193], [-12.462, 0.0, 5.193], [-2.077, 1.363, 5.193], [-4.198, 4.64, 7.16], [-12.105, 4.817, 7.408], [-8.323, 4.534, 7.348], [-6.287, 2.887, 7.34], [-2.119, 2.952, 7.425], [-10.327, 2.661, 7.583], [-1.939, 6.011, 7.964], [-5.132, 0.568, 8.899], [-11.791, 0.779, 9.027], [-7.533, 5.137, 9.759], [-0.276, 3.271, 9.758], [-2.96, 1.901, 10.044], [-7.311, 1.742, 10.138], [-2.955, 4.995, 10.282], [-5.259, 3.499, 10.176], [-10.365, 3.804, 10.929], [-9.816, 0.806, 11.103], [-0.971, 0.483, 11.521], [-5.252, 0.58, 12.21], [-8.017, 3.665, 12.089], [-2.702, 3.364, 12.423], [0.356, 3.652, 12.918], [-5.393, 3.531, 13.129], [-7.894, 0.376, 12.997], [-11.603, 0.815, 13.375], [-2.781, 0.787, 13.426], [-9.735, 5.175, 14.601], [-6.656, 5.115, 15.209], [-4.393, 1.936, 15.278], [-3.599, 4.815, 15.062], [-1.229, 2.311, 15.02], [-0.504, 5.307, 15.291], [-7.408, 2.136, 14.921], [-10.534, 2.273, 15.384], [-2.803, 0.534, 17.732], [-1.932, 3.508, 17.805], [-6.038, 0.984, 17.871], [-4.979, 3.945, 17.705], [-9.044, 0.456, 17.554], [-8.209, 3.39, 17.763], [0.237, 1.171, 17.902], [-11.231, 4.185, 17.65], [-3.515, 5.237, 20.455], [-1.394, 1.889, 20.43], [-6.594, 4.804, 20.237], [-4.436, 2.336, 20.359], [-9.743, 5.485, 20.487], [-7.606, 1.867, 20.513], [-0.348, 4.865, 20.285], [-10.581, 2.568, 20.23]]}}, {"contact_face": "(0001)", "contact_strains_percent": [-0.1, -6.7], "area_angstrom2": 98.4, "formula": "As50Ga20In22Sc67", "electron_barrier_eV": -0.3, "hole_barrier_eV": 0.82, "interface_energy_J_per_m2": null, "rough_electron_barriers_at_the_semiconductors_upper_and_lower_faces_from_the_field_in_its_middle_eV": [-0.07, -0.53], "depth_of_the_deepest_atom_whose_bonding_differs_from_the_bulks_angstrom": 4.4, "k_mesh": [4, 2, 1], "largest_force_eV_per_angstrom": 0.058, "relaxation_settled": true, "thickest_mixed_layer_angstrom": 4.8, "contact_atoms": 67, "contact_atoms_over_3.6_angstrom_from_the_semiconductors": 22, "structure_from_the_learned_potential": {"lattice_angstrom": [[8.308, 0.0, 0.0], [0.0, 11.84, 0.0], [2.095, 1.449, 38.524]], "species": ["Sc", "Sc", "Sc", "Sc", "Sc", "Sc", "Sc", "Sc", "Sc", "Sc", "Sc", "As", "As", "As", "As", "As", "As", "Sc", "Sc", "Sc", "Sc", "Sc", "Sc", "Sc", "Sc", "In", "As", "Sc", "In", "As", "Sc", "As", "Sc", "In", "In", "As", "Ga", "Ga", "Ga", "As", "Ga", "As", "As", "As", "In", "As", "In", "As", "In", "As", "In", "Ga", "As", "Ga", "As", "Ga", "As", "Ga", "As", "As", "In", "As", "In", "As", "In", "As", "In", "Ga", "As", "Ga", "As", "Ga", "As", "Ga", "As", "As", "In", "As", "In", "As", "In", "As", "In", "Ga", "As", "Ga", "As", "Ga", "As", "Ga", "As", "As", "As", "As", "As", "In", "In", "In", "In", "Sc", "Ga", "Ga", "Ga", "Sc", "In", "As", "As", "As", "As", "Sc", "Sc", "Ga", "Sc", "Sc", "Sc", "Sc", "Sc", "Sc", "In", "Sc", "Sc", "As", "As", "As", "As", "As", "Sc", "Sc", "Sc", "Sc", "Sc", "Sc", "Sc", "Sc", "Sc", "Sc", "Sc", "Sc", "Sc", "Sc", "Sc", "Sc", "Sc", "Sc", "Sc", "Sc", "Sc", "Sc", "Sc", "Sc", "Sc", "Sc", "Sc", "Sc", "Sc", "Sc", "Sc", "Sc", "Sc"], "cartesian_positions_angstrom": [[2.996, 3.98, -15.417], [0.582, 5.777, -15.151], [8.461, 2.645, -15.121], [2.35, 0.302, -15.004], [5.888, 4.882, -15.084], [6.859, 7.91, -14.758], [7.59, 11.265, -14.77], [1.491, 9.054, -14.792], [5.405, 1.68, -14.537], [4.706, 9.961, -14.406], [3.496, 6.842, -14.263], [2.963, 2.337, -13.477], [7.107, 3.756, -12.994], [1.019, 7.181, -12.729], [1.32, 11.02, -12.649], [5.933, 11.618, -12.565], [5.329, 7.853, -12.451], [1.457, 4.368, -12.643], [8.116, 1.318, -12.122], [7.56, 9.445, -11.975], [2.973, 9.087, -11.9], [4.511, 3.909, -11.953], [3.509, 0.555, -11.699], [7.143, 6.039, -11.396], [2.489, 6.055, -10.448], [2.143, 2.717, -10.141], [4.978, 5.336, -9.711], [6.195, 11.874, -9.686], [6.788, 2.891, -9.782], [0.342, 4.78, -9.437], [1.253, 11.677, -9.64], [3.831, 10.669, -9.501], [5.106, 8.095, -9.655], [2.003, 8.653, -9.216], [7.646, 9.483, -8.978], [1.84, 1.46, -7.466], [4.506, 5.849, -7.263], [0.166, 5.923, -7.231], [8.016, 11.779, -7.238], [6.009, 1.464, -7.377], [3.886, 11.912, -7.202], [6.5, 7.457, -7.344], [2.363, 7.132, -7.155], [0.0, 10.478, -5.193], [6.231, 8.88, -5.193], [0.0, 4.557, -5.193], [6.231, 2.96, -5.193], [4.154, 10.478, -5.193], [2.077, 8.88, -5.193], [4.154, 4.557, -5.193], [2.077, 2.96, -5.193], [0.0, 0.0, -3.116], [6.231, 7.283, -3.116], [0.0, 5.92, -3.116], [6.231, 1.363, -3.116], [4.154, 0.0, -3.116], [2.077, 7.283, -3.116], [4.154, 5.92, -3.116], [2.077, 1.363, -3.116], [0.0, 10.478, -1.038], [6.231, 8.88, -1.038], [0.0, 4.557, -1.038], [6.231, 2.96, -1.038], [4.154, 10.478, -1.038], [2.077, 8.88, -1.038], [4.154, 4.557, -1.038], [2.077, 2.96, -1.038], [0.0, 0.0, 1.038], [6.231, 7.283, 1.038], [0.0, 5.92, 1.038], [6.231, 1.363, 1.038], [4.154, 0.0, 1.038], [2.077, 7.283, 1.038], [4.154, 5.92, 1.038], [2.077, 1.363, 1.038], [0.0, 10.478, 3.116], [6.231, 8.88, 3.116], [0.0, 4.557, 3.116], [6.231, 2.96, 3.116], [4.154, 10.478, 3.116], [2.077, 8.88, 3.116], [4.154, 4.557, 3.116], [2.077, 2.96, 3.116], [0.0, 0.0, 5.193], [6.231, 7.283, 5.193], [0.0, 5.92, 5.193], [6.231, 1.363, 5.193], [4.154, 0.0, 5.193], [2.077, 7.283, 5.193], [4.154, 5.92, 5.193], [2.077, 1.363, 5.193], [0.101, 10.553, 7.243], [4.128, 10.33, 7.332], [8.214, 4.676, 7.228], [4.187, 4.566, 7.314], [2.12, 2.993, 7.274], [6.114, 2.794, 7.371], [6.344, 8.661, 7.466], [1.994, 8.382, 7.616], [2.159, 11.412, 8.895], [8.082, 6.831, 8.696], [7.313, 11.237, 9.39], [4.873, 10.778, 9.904], [-0.104, 3.476, 9.474], [4.196, 5.118, 9.938], [2.128, 2.111, 10.054], [6.271, 1.72, 10.144], [4.277, 8.01, 10.256], [0.923, 10.021, 10.8], [1.72, 7.414, 10.721], [6.766, 8.645, 10.816], [7.607, 5.784, 10.898], [4.022, 1.232, 11.791], [0.422, 0.826, 11.82], [3.596, 9.804, 12.221], [6.358, 3.656, 12.052], [1.82, 4.152, 11.944], [4.702, 6.408, 12.568], [6.251, 11.344, 13.09], [8.106, 6.261, 13.415], [0.509, 9.619, 13.369], [2.292, 7.484, 13.478], [0.033, 2.948, 13.652], [2.386, 11.834, 13.632], [6.22, 8.401, 13.592], [3.977, 3.624, 13.358], [7.699, 0.959, 15.438], [2.332, 2.29, 15.161], [3.958, 8.6, 15.446], [4.531, 0.097, 15.488], [3.089, 5.458, 15.379], [6.186, 6.605, 15.79], [5.582, 3.346, 15.461], [0.934, 7.663, 15.915], [8.43, 4.388, 15.889], [6.886, 9.802, 15.862], [1.67, 10.795, 15.986], [2.017, 4.022, 18.18], [7.249, 2.909, 18.291], [4.212, 1.867, 18.103], [2.814, 7.282, 18.236], [8.057, 6.18, 18.375], [5.019, 5.064, 18.168], [3.525, 10.471, 18.312], [0.434, 9.455, 18.488], [5.78, 8.395, 18.369], [1.221, 0.843, 18.281], [6.522, 11.624, 18.353], [8.448, 4.353, 20.997], [5.455, 3.287, 20.836], [2.471, 2.189, 20.928], [0.945, 7.649, 20.926], [6.235, 6.584, 20.737], [3.148, 5.44, 20.727], [1.7, 10.862, 21.078], [6.938, 9.732, 21.279], [3.983, 8.656, 21.046], [7.678, 1.15, 21.206], [4.727, 0.048, 20.947]]}, "structure_relaxed_in_r2scan": {"lattice_angstrom": [[8.308, 0.0, 0.0], [0.0, 11.84, 0.0], [2.434, 1.184, 38.528]], "species": ["Sc", "Sc", "Sc", "Sc", "Sc", "Sc", "Sc", "Sc", "Sc", "Sc", "Sc", "As", "As", "As", "As", "As", "As", "Sc", "Sc", "Sc", "Sc", "Sc", "Sc", "Sc", "Sc", "In", "As", "Sc", "In", "As", "Sc", "As", "Sc", "In", "In", "As", "Ga", "Ga", "Ga", "As", "Ga", "As", "As", "As", "In", "As", "In", "As", "In", "As", "In", "Ga", "As", "Ga", "As", "Ga", "As", "Ga", "As", "As", "In", "As", "In", "As", "In", "As", "In", "Ga", "As", "Ga", "As", "Ga", "As", "Ga", "As", "As", "In", "As", "In", "As", "In", "As", "In", "Ga", "As", "Ga", "As", "Ga", "As", "Ga", "As", "As", "As", "As", "As", "In", "In", "In", "In", "Sc", "Ga", "Ga", "Ga", "Sc", "In", "As", "As", "As", "As", "Sc", "Sc", "Ga", "Sc", "Sc", "Sc", "Sc", "Sc", "Sc", "In", "Sc", "Sc", "As", "As", "As", "As", "As", "Sc", "Sc", "Sc", "Sc", "Sc", "Sc", "Sc", "Sc", "Sc", "Sc", "Sc", "Sc", "Sc", "Sc", "Sc", "Sc", "Sc", "Sc", "Sc", "Sc", "Sc", "Sc", "Sc", "Sc", "Sc", "Sc", "Sc", "Sc", "Sc", "Sc", "Sc", "Sc", "Sc"], "cartesian_positions_angstrom": [[3.003, 3.9, -15.374], [0.582, 5.877, -15.316], [8.388, 2.776, -15.087], [2.354, 0.523, -15.21], [5.858, 5.008, -14.946], [6.743, 8.091, -14.834], [7.533, 11.407, -14.868], [1.509, 9.139, -15.038], [5.284, 1.859, -14.436], [4.549, 10.157, -14.198], [3.439, 6.882, -14.285], [2.59, 2.413, -13.267], [7.107, 3.829, -12.876], [0.753, 7.35, -13.028], [1.556, 10.935, -12.913], [6.061, 11.834, -12.567], [5.282, 8.001, -12.492], [1.37, 4.69, -12.489], [8.414, 1.317, -12.175], [7.562, 9.623, -12.148], [2.715, 8.782, -11.829], [4.4, 4.064, -11.968], [3.593, 0.474, -11.75], [7.14, 6.233, -11.407], [2.571, 5.82, -9.676], [2.427, 2.668, -10.099], [5.126, 5.372, -9.701], [6.319, 11.902, -9.729], [6.72, 2.886, -9.948], [0.243, 4.759, -9.482], [1.381, 11.726, -9.543], [3.917, 10.678, -9.495], [5.17, 8.162, -9.715], [2.108, 8.65, -9.064], [7.786, 9.457, -9.252], [1.875, 1.468, -7.401], [4.637, 5.869, -7.234], [0.085, 5.904, -7.276], [8.034, 11.746, -7.271], [6.05, 1.466, -7.382], [3.95, 11.935, -7.212], [6.484, 7.51, -7.369], [2.348, 7.011, -7.069], [0.0, 10.478, -5.193], [6.231, 8.88, -5.193], [0.0, 4.557, -5.193], [6.231, 2.96, -5.193], [4.154, 10.478, -5.193], [2.077, 8.88, -5.193], [4.154, 4.557, -5.193], [2.077, 2.96, -5.193], [0.0, 0.0, -3.116], [6.231, 7.283, -3.116], [0.0, 5.92, -3.116], [6.231, 1.363, -3.116], [4.154, 0.0, -3.116], [2.077, 7.283, -3.116], [4.154, 5.92, -3.116], [2.077, 1.363, -3.116], [0.0, 10.478, -1.038], [6.231, 8.88, -1.038], [0.0, 4.557, -1.038], [6.231, 2.96, -1.038], [4.154, 10.478, -1.038], [2.077, 8.88, -1.038], [4.154, 4.557, -1.038], [2.077, 2.96, -1.038], [0.0, 0.0, 1.038], [6.231, 7.283, 1.038], [0.0, 5.92, 1.038], [6.231, 1.363, 1.038], [4.154, 0.0, 1.038], [2.077, 7.283, 1.038], [4.154, 5.92, 1.038], [2.077, 1.363, 1.038], [0.0, 10.478, 3.116], [6.231, 8.88, 3.116], [0.0, 4.557, 3.116], [6.231, 2.96, 3.116], [4.154, 10.478, 3.116], [2.077, 8.88, 3.116], [4.154, 4.557, 3.116], [2.077, 2.96, 3.116], [0.0, 0.0, 5.193], [6.231, 7.283, 5.193], [0.0, 5.92, 5.193], [6.231, 1.363, 5.193], [4.154, 0.0, 5.193], [2.077, 7.283, 5.193], [4.154, 5.92, 5.193], [2.077, 1.363, 5.193], [0.098, 10.546, 7.234], [4.14, 10.411, 7.328], [8.253, 4.714, 7.254], [4.213, 4.512, 7.268], [2.11, 2.968, 7.326], [6.161, 2.721, 7.41], [6.324, 8.663, 7.527], [2.008, 8.456, 7.626], [2.168, 11.466, 8.906], [8.157, 6.779, 8.667], [7.353, 11.196, 9.419], [4.903, 10.95, 10.041], [-0.215, 3.308, 9.43], [4.363, 5.121, 9.875], [2.101, 2.126, 10.132], [6.286, 1.566, 10.469], [4.239, 7.972, 10.204], [0.902, 10.043, 10.821], [1.679, 7.458, 10.725], [6.717, 8.587, 10.795], [7.622, 5.725, 10.884], [3.975, 1.253, 11.903], [0.451, 0.84, 11.9], [3.62, 9.739, 12.207], [6.375, 3.635, 12.152], [1.767, 4.188, 11.922], [4.602, 6.379, 12.535], [6.227, 11.374, 13.053], [7.954, 6.343, 13.434], [0.452, 9.588, 13.391], [2.19, 7.406, 13.469], [0.06, 2.952, 13.713], [2.394, 11.756, 13.689], [6.048, 8.417, 13.534], [3.93, 3.667, 13.345], [7.672, 0.93, 15.435], [2.322, 2.28, 15.139], [3.861, 8.572, 15.387], [4.539, 0.083, 15.513], [3.046, 5.441, 15.352], [6.144, 6.65, 15.809], [5.547, 3.378, 15.452], [0.872, 7.634, 15.998], [8.389, 4.444, 15.932], [6.839, 9.745, 15.839], [1.595, 10.745, 16.056], [2.094, 4.034, 18.139], [7.367, 2.878, 18.295], [4.27, 1.888, 18.012], [2.864, 7.277, 18.181], [8.122, 6.126, 18.543], [5.122, 5.093, 18.191], [3.584, 10.426, 18.193], [0.466, 9.432, 18.664], [5.87, 8.399, 18.407], [1.327, 0.833, 18.336], [6.635, 11.647, 18.332], [8.464, 4.264, 21.118], [5.499, 3.23, 20.644], [2.535, 2.171, 20.877], [0.975, 7.566, 21.015], [6.253, 6.648, 20.905], [3.213, 5.358, 20.661], [1.754, 10.822, 21.043], [6.88, 9.751, 21.413], [3.941, 8.607, 20.785], [7.66, 1.078, 21.312], [4.715, 0.005, 20.676]]}}], "notes_on_the_results": {"why_null": "Values of interface_energy_J_per_m2 and interface_energy_with_no_reservoir_J_per_m2 that aren't known to be sound are left out.", "notes": ["in cells 1, 2 and 3 the two interfaces together are rich in the semiconductor's anions, as the search could choose among a face's endings and add atoms; a real contact with fewer to draw on could have another barrier", "at electron barriers under 0.17 eV the Fermi level is inside r²SCAN's own conduction band, whose electrons may hold the barrier up", "in all of its cells the two crystals have mixed, so the interface isn't abrupt: the barrier there is that of the mixed layer found, and not of the contact's own crystal and face, and the interface energy includes the heat of that reaction, as far as this thin cell and short search let it go", "the search could add or remove atoms at the chemical potentials given, as if from a reservoir", "the calculated gap is 0.2 to 0.4 eV narrower than the measured one"]}, "run_times": ["structure search with the learned potential PET-MAD, 4 runs (125 to 171 atoms): 343 to 577 s each on 16 vCPUs (AMD EPYC, Intel Xeon).", "r²SCAN relaxation in our DFT code, 3 runs (125 to 159 atoms): 519 to 1,088 s each on 16 vCPUs (Intel Xeon).", "r²SCAN single point in our DFT code (157 atoms): 1,414 s on 60 vCPUs (Intel Xeon).", "r²SCAN single point in our DFT code (125 atoms): 188 s on 16 vCPUs (Intel Xeon).", "r²SCAN single point in our DFT code (159 atoms): 373 s on 60 vCPUs (Intel Xeon)."]}